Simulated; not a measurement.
{"formula": "Ba2Au3Bi", "space_group": "Fmmm", "property": "relaxed structure and formation energy", "method": {"name": "r²SCAN", "program": "our DFT code", "known_error": "On alloys and other crystals with few anions or none in our tests, it missed measured formation enthalpies by 0.05 eV per atom and volumes by 1.5% on average. Its competing phases and elements may have used any of our builds. Put on one zero, their energies agreed within 0.13 meV per atom in nine of ten, but about one magnetic run in fifty ended in another state."}, "notes": ["A learned potential took the relaxation's first steps, and DFT finished it. No distortion of lower symmetry was looked for, except any that an order of spins or orbitals brings, so the crystal may be unstable against one.", "The values with spin–orbit coupling rest on a further run, with no atom moved. All the others leave it out. In our tests on six compounds, our DFT code and VASP differed by 0.01 eV per atom on average in the coupling's effect on the formation energy.", "The hull is built from a list of measured and predicted phases of these elements, in the same method. Most of those were relaxed by a learned potential and then loosely by DFT, which in a few left the potential's cell as it was.", "In our tests the cohesive energies of 22 transition metals missed by 0.4 eV per atom on average, and a compound carries its elements' errors in proportion.", "Without spin–orbit coupling, which lowers free atoms of Tl, Pb, Bi and Po, the cohesive energy is too high.", "The states at the Fermi level are averaged over about 0.1 eV.", "A label such as Ba1 counts that element's sites, in the structure's order.", "The formation energy is relative to bcc Ba, fcc Au and rhombohedral Bi.", "Our list of phases has no other structure of this formula, so none was compared."], "values": {"formation_energy_eV_per_atom": -0.83, "energy_above_hull_meV_per_atom": 45, "cohesive_energy_eV_per_atom": 3.6, "band_gap_eV": 0.0, "states_at_fermi_level_per_eV_per_atom": 0.31, "unenhanced_sommerfeld_coefficient_mJ_per_K2_per_mol_of_atoms": 0.73, "density_g_per_cm3": 9.61, "volume_Å3_per_atom": 30.93, "magnetic_order": "none", "formation_energy_with_spin_orbit_eV_per_atom": -0.817, "band_gap_with_spin_orbit_eV": 0.0, "states_at_fermi_level_with_spin_orbit_per_eV_per_atom": 0.34, "dimensions_of_bonding": 3, "is_polar": false, "nearest_neighbours_Å": {"Au–Au": 2.77, "Au–Bi": 2.88, "Ba–Au": 3.48, "Ba–Bi": 3.62}, "neighbours": {"Ba1": "4 Bi at 3.62 Å and 8 Au (4 at 3.62 and 4 at 3.63 Å)", "Ba2": "10 Au (4 at 3.48, 2 at 3.50 and 4 at 3.70 Å) and 2 Bi at 3.65 Å", "Au1": "2 Au at 2.78 Å, 1 Bi at 2.92 Å and 6 Ba (2 at 3.50 and 4 at 3.62 Å)", "Au2": "2 Au at 2.77 and 2.78 Å, 1 Bi at 2.88 Å and 6 Ba (2 at 3.48, 2 at 3.63 and 2 at 3.70 Å)", "Bi": "3 Au (2 at 2.88 and 1 at 2.92 Å) and 6 Ba (4 at 3.62 and 2 at 3.65 Å)"}, "lowest_mixture_of_other_formulas": [{"formula": "BaAu2", "space_group": "P6/mmm", "share_of_atoms": 0.5, "formation_energy_eV_per_atom": -0.816, "structure_is_from": "the Materials Project"}, {"formula": "BaAuBi", "space_group": "P6_3/mmc", "share_of_atoms": 0.5, "formation_energy_eV_per_atom": -0.934}], "energy_above_that_mixture_meV_per_atom": 45}, "structure": {"cell": {"a": 8.881, "b": 9.813, "c": 17.035}, "sites": [["Ba", "8f", 0.25, 0.25, 0.25], ["Ba", "8g", 0.2366, 0, 0], ["Au", "8i", 0, 0, 0.1643], ["Au", "16m", 0, 0.2445, 0.0814], ["Bi", "8i", 0, 0, 0.3355]], "relaxed_in": "r²SCAN", "before_relaxation": {"source": "a calculated one from the Alexandria database", "space_group": "Fmmm", "cell": {"a": 8.943, "b": 9.919, "c": 17.265}, "sites": [["Ba", "8f", 0.25, 0.25, 0.25], ["Ba", "8g", 0.2363, 0, 0], ["Au", "8i", 0, 0, 0.165], ["Au", "16m", 0, 0.2452, 0.0815], ["Bi", "8i", 0, 0, 0.3356]]}}, "notes_on_the_results": {"notes": ["The relaxed crystal is itself among the listed phases, one from Alexandria.", "No lower state came from starting with parallel spins."]}, "run_times": {"relaxation_and_ground_state": ["The learned potential PET-MAD, first guess at the structure, which DFT may not use (12 atoms): 10 s on 4 vCPUs (AMD EPYC).", "Our DFT code, r²SCAN single point, 4 runs (12 atoms): from 13 s (96 k-points, light settings) to 30 s (96 k-points, spin-polarised, light settings) on 4 vCPUs (AMD EPYC), summing to 87 s.", "Our DFT code, r²SCAN single point (12 atoms, 256 k-points): 12 s on 16 vCPUs (AMD EPYC).", "Our DFT code, r²SCAN relaxation (12 atoms, 128 k-points, 5 steps): 17 s on 16 vCPUs (AMD EPYC).", "Our DFT code, r²SCAN single point with band energies (12 atoms, 128 k-points, bands at 110 k-points): 21 s on 16 vCPUs (AMD EPYC).", "Our DFT code, r²SCAN single point with density of states (12 atoms, 63 k-points, 504-point k-mesh for the density of states): 16 s on 16 vCPUs (AMD EPYC).", "Our DFT code, r²SCAN+SOC single point with density of states (12 atoms, 63 k-points, 504-point k-mesh for the density of states): 41 s on 16 vCPUs (AMD EPYC).", "Together these used 35 vCPU-minutes."]}}